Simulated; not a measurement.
{"formula": "AgPdPt2O6", "space_group": "Cmmm", "property": "Bader charges", "method": {"name": "r²SCAN, with Bader's analysis of the density", "program": "our DFT code", "known_error": "In our tests on over 100 crystals, our DFT code's and VASP's mean charges of an element differed by 0.01 e in the median, and by about 0.3 e at most, in perchlorates, where our DFT code's match a calculation with all the electrons."}, "notes": ["A Bader charge is not an oxidation state: in a salt it's usually smaller, and in an alloy it also counts how the atoms share the space.", "Our own script averages the atoms' charges, and gives any maximum of the density on a bond between two like atoms of a non-metal or metalloid to those atoms.", "Electrons between the atoms, as in an electride, count as an atom's unless the density has a maximum there.", "The values leave out spin–orbit coupling.", "The remaining notes are on the crystal's structure and ground state.", "Without a U, r²SCAN can turn an insulating oxide or halide with moments into a metal.", "r²SCAN can give a metal moments that are too large, or that the real one lacks, and can choose the wrong order."], "caution": "The crystal's structure or ground state is in some doubt; see the notes after the results.", "structure": {"cell": {"a": 7.227, "b": 10.328, "c": 3.122}, "sites": [["Ag", "2a", 0, 0, 0], ["Pd", "2b", 0.5, 0, 0], ["Pt", "4f", 0.25, 0.25, 0.5], ["O", "4j", 0, 0.1638, 0.5], ["O", "8p", 0.2022, 0.369, 0]], "relaxed_in": "r²SCAN", "starting_structure": "a calculated one from the Open Quantum Materials Database"}, "values": {"mean_charges_e": {"Ag": 0.95, "Pd": 0.99, "Pt": 1.65, "O": -0.87}, "mean_basin_volumes_Å3": {"Ag": 14.8, "Pd": 15.6, "Pt": 12.8, "O": 10.1}}, "ground_state": {"method": "r²SCAN", "program": "our DFT code", "energy_above_hull_meV_per_atom": 0, "magnetic_order": "ferromagnetic", "kind_of_order_is_decided_in_this_method": false}, "notes_on_the_results": {"notes": ["The remaining notes are on the crystal's structure and ground state.", "The magnetic order is undecided, since the lowest states are too close to rank with confidence."]}, "run_times": {"this_property": ["Our DFT code, r²SCAN single point with Bader charges (10 atoms, 768 k-points, spin-polarised): 34 s on 16 vCPUs (AMD EPYC)."]}}